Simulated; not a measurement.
{"formula": "BaCaMgSbP", "space_group": "Cmc2_1", "property": "spin–orbit splittings at the band edges", "method": {"name": "r²SCAN with spin–orbit coupling", "program": "dft", "known_error": "In our tests on 11 semiconductors with no atom heavier than tellurium, r²SCAN's split-off energies were typically 5% under the measured ones (in Carrier and Wei, arXiv:cond-mat/0403409), while its gaps are usually too narrow, and its spin splittings have had only one test against measurement (Sakano et al., arXiv:1205.3005)."}, "notes": ["The bands, and so the gap, were made self-consistent with spin–orbit coupling, with no atom moved.", "Coordinates of k are in the reciprocal axes of the conventional cell.", "The remaining notes are on the crystal's structure and ground state.", "Without spin–orbit coupling, a narrow gap in r²SCAN+rVV10 of a compound of Sb, Te, Hg or Tl can be too wide as well as too narrow."], "caution": "Some of these results are doubtful; see the notes after them.", "structure": {"cell": {"a": 4.514, "b": 17.364, "c": 7.668}, "sites": [["Ba", "4a", 0, 0.2166, 0], ["Ca", "4a", 0, 0.0333, 0.3654], ["Mg", "4a", 0, 0.4073, 0.1951], ["Sb", "4a", 0, 0.4344, 0.5741], ["P", "4a", 0, 0.1574, 0.6087]], "relaxed_in": "r²SCAN+rVV10", "starting_structure": "a calculated one from the Open Quantum Materials Database"}, "values": {"r²SCAN_gap_without_the_coupling_eV": 1.05, "r²SCAN_gap_with_the_coupling_eV": 0.97, "valence_top_at": "near k = (0.01, 0.04, 0)", "conduction_bottom_at": "zone-boundary point k = (0, 1, 0)", "valence_spin_splitting_meV": 27, "valence_spin_splitting_coefficient_α_eV_Å": 0.68, "conduction_spin_splitting_meV": 0, "conduction_spin_splitting_coefficient_α_eV_Å": "under 0.05"}, "ground_state": {"method": "r²SCAN+rVV10", "program": "dft", "energy_above_hull_meV_per_atom": 21, "magnetic_order": "none"}, "notes_on_the_results": {"notes": ["Without the coupling, the valence edge at Γ has three levels within 309 meV. With it, the second pair of levels there lies 184 meV lower than the first, and the third 439 meV lower. The closest fit to one threefold level has a split-off energy of 260 meV. That doesn't count as a value, since levels so far apart may be unrelated, and fit by chance.", "Without the coupling, the conduction edge isn't a threefold level that lies clear of the other bands, so it gets no split-off energy.", "Spins at the valence edge: the band's two branches lie 27 meV apart. The edge lies 0.025 Å⁻¹ from Γ, where time reversal makes them meet, and 6.1 meV higher than the band there. Near Γ they part by 2αk, with a linear coefficient α of 0.68 eV Å along [1 0 0], 0.07 along [0 1 0], and next to nothing at right angles to both. The edge's offset is partly in a direction with less splitting, and parts the levels only as 0.019 Å⁻¹ would at the largest α. The spins keep mostly to one axis, along [0 1 0]. Their component along it makes up 100% of their squared length, with each direction of k weighted by its splitting squared. Rashba's pattern makes up 44% of the spins' squared length, with the same weights.", "Spins at the conduction edge: the band's two branches lie within 1 meV of each other. Near the zone-boundary point k = (0, 1, 0) they have no splitting that is linear in k, or one with a coefficient under 0.05 eV Å. The fit gives about 0.047, which is too small to be resolved here."]}, "run_times": {"this_property": ["r²SCAN single point, 2 runs (10 atoms): 9 s (36 k-points) and 18 s (160 k-points) on 4 vCPUs (AMD EPYC).", "r²SCAN single point with band energies, 2 runs (10 atoms, 36 k-points): 15 s (bands at 17 k-points) and 26 s (bands at 62 k-points) on 4 vCPUs (AMD EPYC).", "r²SCAN+SOC single point with band energies (10 atoms, 36 k-points, with a search for the band edges over many further k-points): 48 s on 16 vCPUs (AMD EPYC).", "Together these used 17 vCPU-minutes."]}}